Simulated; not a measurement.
{"formula": "Cs3UCl7", "space_group": "Cm", "property": "band gap", "method": {"name": "HSE06, without phonons or spin–orbit coupling", "program": "dft", "known_error": "We have no test on such magnets, and in our tests on four magnetic dioxides of actinides HSE06 missed the measured gap by 0.3 eV on average."}, "notes": ["Spin–orbit coupling, which is left out, splits a partly filled f shell, and may change this gap markedly.", "Coordinates of k are in the reciprocal axes of the conventional cell.", "The remaining notes are on the crystal's structure and ground state.", "The ground state's moments on uranium are the spins alone, without the orbital moments that spin–orbit coupling brings. The real moments on uranium, and their order, may be quite different, or they may vanish.", "r²SCAN+U can choose the wrong magnetic order, or give one to a crystal that really has none."], "caution": "The crystal's structure or ground state is in some doubt; see the notes after the results.", "structure": {"cell": {"a": 11.64, "b": 10.56, "c": 8.792, "beta": 128.38}, "sites": [["Cs", "2a", 0, 0, 0], ["Cs", "4b", 0.015, 0.2731, 0.5866], ["U", "2a", 0.5573, 0, 0.137], ["Cl", "2a", 0.375, 0, 0.2242], ["Cl", "2a", 0.7097, 0, 1.0049], ["Cl", "2a", 0.8376, 0, 0.5066], ["Cl", "4b", 0.1225, 0.2607, 0.2932], ["Cl", "4b", 0.375, 0.1597, 0.836]], "relaxed_in": "r²SCAN+U (U = 1 eV on uranium)", "starting_structure": "a calculated one from the Alexandria database"}, "values": {"band_gap_eV": 3.23, "gap_type": "direct", "valence_top_at": "zone-boundary point k = (0.5, 0.5, −0.5)", "conduction_bottom_at": "zone-boundary point k = (0.5, 0.5, −0.5)", "least_direct_gap_eV": 3.23, "band_gap_with_spin_orbit_eV": null, "sizes_of_the_largest_moments_within_atomic_spheres_μB": {"U": 1.88}}, "ground_state": {"method": "r²SCAN+U", "program": "dft", "energy_above_hull_meV_per_atom": 51, "band_gap_eV": 1.76, "band_gap_with_spin_orbit_eV": 1.6, "magnetic_order": "ferromagnetic", "kind_of_order_is_decided_in_this_method": false}, "notes_on_the_results": {"notes": ["Both edges belong to the majority spin.", "The valence bands are as high at the zone-boundary point k = (1, 0, −0.5), to within 0.01 eV.", "HSE06 with spin–orbit coupling isn't set up here for magnets. The change that the coupling makes in r²SCAN+U would leave a gap of 3.07 eV, but what it does to this partly filled shell there needn't hold in HSE06.", "The remaining notes are on the crystal's structure and ground state.", "The magnetic order is undecided, since the lowest states are too close to rank with confidence. The spins lie 7.8 Å or more apart and hardly couple, so they would be paramagnetic at all but the lowest temperatures.", "An order of the f orbitals strains the crystal by up to 0.4% and shifts atoms by up to 0.03 Å, which is averaged out in the structure that is given."]}, "run_times": {"this_property": ["HSE06 single point with band energies, 2 runs (11 atoms, 3×3×3 k-mesh, bands at 7 k-points, spin-polarised): 9.4 to 19 min each on 32 vCPUs (Intel Xeon).", "PBEsol+U single point, 2 runs (11 atoms, 8 k-points, spin-polarised): 26 to 88 s each on 4 vCPUs (Intel Xeon).", "PBEsol+U search for the lowest filling of the orbitals (11 atoms, 8 k-points, spin-polarised, light settings): 1.7 min on 4 vCPUs (Intel Xeon).", "Together these used 15 vCPU-hours."]}}